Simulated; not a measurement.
{"step": "Ta(NH3)Cl4* → Ta(HCl)(NH2)Cl3*", "face": "ε-TaN(10-11)", "about": "Part of a network of reactions for the thermal atomic layer deposition of TaN on itself. The slab was cut from the crystal at rev-vdW-DF2's lattice (a = 5.210, c = 2.913 Å), and is 9.2 Å thick, with its lowest 58% of atoms held and N outermost. In rev-vdW-DF2 it had the lowest surface energy of 12 endings with the film's own formula, of 4 low-index faces that aren't polar, each in its smallest cell. In rev-vdW-DF2's tests of this slab with Cl, CO and an adatom, a finer k-mesh than the energies' moved an energy of adsorption by up to 0.02 eV (0.7%), a wider cell (where the site was the same) by 0.006 eV (0.3%), and more held layers by 0.03 eV (1.1%), where the percentages are of those energies' mean size. Vibrations are taken on a rigid slab, so by the reduced mass the stretch of a bond to one of its N, other than H's, can be a quarter or more too low. The film is taken to be this form of the crystal, though it may grow in another, or be amorphous.", "method": "Plane-wave PAW DFT in our DFT code. rev-vdW-DF2 made the structures and vibrations, from starts that learned potentials proposed, and r²SCAN+rVV10, optB88-vdW and RPBE are single points on those structures. optB88-vdW is close kin to rev-vdW-DF2, so their agreement shows little, and RPBE has no dispersion, so it binds large fragments too weakly. A star marks what is adsorbed. Each fragment is alone in its cell on a clean face, where a film that grows is crowded and rough. Energies are electronic, with no zero-point energy unless they say so. The slab is Ta48N48, with its lowest 56 atoms held, in a cell of 1.12 nm² by 27.5 Å, with a dipole correction. Its k-mesh is 2×2 shifted for structures and 3×3 shifted for energies, which are extrapolated from a Gaussian smearing of 0.2 eV. Each energy had a search for lower electronic states. rev-vdW-DF2's also tested for a magnet, and the other methods have spin only where it found one. Wavenumbers are with the slab held still, so by the reduced mass the stretch of a bond to one of its atoms is too low, by up to about half where that atom is much the lighter. Reactants and products are each at their lowest found, and apart, from runs that aren't among those timed here. Atoms count as bonded within 1.22 times the sum of their covalent radii plus 0.1 Å, and hollows of different stacking aren't told apart.", "search": "The learned potential PET-MAD began 36 scans and 80 guesses with the bonds half made, and refined the lowest, which it also tried at 24 other places. Another learned potential climbed from 32 copies of the lowest tops. DFT tried 1 of the lowest paths, and a lower one may exist. Moves between sites and conformers are taken to be faster than the step. One calculator jumped between all these structures, which is the likely cause of any warning on its trajectory's energy.", "known_errors": ["Against 15 barriers of small molecules on Ru, Rh, Ir and NiAl, derived from measurements (three are those of functionals that match molecular beams, one of them RPBE), the mean absolute error was 0.41 eV (46% of the mean size) in rev-vdW-DF2, 0.50 (55%) in r²SCAN+rVV10, 0.35 (39%) in optB88-vdW and 0.16 (18%) in RPBE. On average rev-vdW-DF2 put the 7 from the gas 0.56 eV (77%) too low, the 5 splittings on the surface 0.29 eV (31%) too low and the 3 recombinations 0.28 eV (22%) too high. In rev-vdW-DF2, 29 differences between them of over 0.2 eV (0.87 on average) were 58% off, and 86% had the right sign. So rev-vdW-DF2 missed our pass mark (0.2 eV and 25%, with differences under 50% off and 85% right in sign). RPBE met it. Trends between faces are barely tested. No measured case had a halogen, a precursor or a large ligand, or was on Mo or a silicide.", "In all 26 whole reactions that were checked against tabulated enthalpies (of metal halides, carbonyls and RuO₄), all four methods put the way from the gaseous precursor to the film too far uphill, by a mean 1.6 to 1.9 eV a molecule (47% to 57% of the mean size). Their spread doesn't show this error, and how it's shared among the steps is unknown.", "A random 162 steps were searched again on PET-MAD alone, about three times as hard and from another seed. In rev-vdW-DF2 its top was over 0.1 eV lower (about 14% of a typical barrier) in 24, and that much higher in 11. Only 10 of the lower ones were converged saddles that lead to the products, and those were at most 0.5 eV lower.", "As a test of the program alone, VASP made r²SCAN+rVV10 single points on the same structures for 1099 steps of smaller fragments without spin. Its barriers differed from our DFT code's by a mean 0.004 eV (0.6% of their mean size), and by at most 0.03."], "outcome": "On the lowest proposed path DFT couldn't converge this step's saddle, so the barrier is only an estimate, which may be too high or too low. The top is no stationary point: DFT relaxed it with its reacting coordinates held where PET-MAD's path was highest, and with springs on any other bond within the adsorbate that was about to part. ", "reaction_energy_eV": {"rev-vdW-DF2": 0.94, "r²SCAN+rVV10": 1.01, "optB88-vdW": 0.96, "RPBE": 0.89, "range": "0.12 eV, 13% of their mean size (0.07 eV without RPBE)", "signs": "agree"}, "in_rev-vdW-DF2": {"apart": {"Ta(NH3)Cl4*": "Ta to 1 N and 4 Ta; Cl to 1 Ta (×3)", "Ta(HCl)(NH2)Cl3*": "Ta to 1 N and 4 Ta; Cl to 1 Ta (×2); N to 1 Ta"}, "at_the_top": {"bonds_to_the_slab_Å": {"Ta1–N(s)": [2.03], "Ta1–Ta(s)": [2.9, 3.23], "Cl2–Ta(s)": [2.52, 2.99], "Cl5–Ta(s)": [2.53]}, "own_bonds_Å": {"Ta1–Cl2": 2.67, "Ta1–Cl3": 2.4, "Ta1–Cl4": 2.95, "Ta1–Cl5": 2.51, "Ta1–N6": 1.99, "N6–H7": 1.02, "Cl4–H8": 1.29, "N6–H9": 1.02}, "bader_charge_e": -0.37, "bader_charges_e": {"Ta1": 1.98, "Cl2": -0.66, "Cl3": -0.63, "Cl4": -0.26, "Cl5": -0.64, "N6": -1.16, "H7": 0.35, "H8": 0.3, "H9": 0.34}, "work_function_eV": {"clean": 4.28, "with_it": 3.83}, "d_band_centre_of_the_bonded_atoms_when_clean_eV": 0.9, "largest_move_of_a_slab_atom_Å": 0.11, "wavenumbers_cm-1": "199i 25 45 50 75 82 90 112 114 141 163 183 196 216 238 261 274 292 329 373 509 598 689 1504 2856 3377 3479"}}, "notes": ["Past the top further bonds part, to give Ta(NH2)Cl3* + HCl*, so the path doesn't end at the equation's products, and any backward rate follows only from detailed balance."], "run_times": ["a search for a fragment's poses with the learned potential PET-MAD (105 atoms): 951 s on 16 vCPUs (Intel Xeon).", "a search for a step's saddles with the learned potential PET-MAD (105 atoms): 3,608 s on 16 vCPUs (AMD EPYC).", "rev-vdW-DF2 search for a saddle and its ends in our DFT code, with the learned potential PET-MAD choosing the steps (105 atoms): 2,731 s on 16 vCPUs (Intel Xeon).", "rev-vdW-DF2 relaxation of a slab in our DFT code (96 atoms): 72 s on 16 vCPUs (AMD EPYC).", "rev-vdW-DF2 single point on a slab in our DFT code, with a search for lower electronic states, 3 runs (96 to 105 atoms): 88 to 674 s each on 16 vCPUs (AMD EPYC, Intel Xeon).", "r²SCAN+rVV10 single point on a slab in our DFT code, with a search for lower electronic states, 2 runs (96 to 105 atoms): 280 to 366 s each on 16 vCPUs (AMD EPYC).", "optB88-vdW single point on a slab in our DFT code, with a search for lower electronic states, 2 runs (96 to 105 atoms): 117 to 127 s each on 16 vCPUs (AMD EPYC, Intel Xeon).", "RPBE single point on a slab in our DFT code, with a search for lower electronic states, 2 runs (96 to 105 atoms): 73 to 103 s each on 16 vCPUs (AMD EPYC, Intel Xeon).", "searches for saddles and their ends with a learned potential, and not DFT (105 atoms): 36 s on one shared H100.", "rev-vdW-DF2 force constants of an adsorbate by finite differences in our DFT code, 2 runs (105 atoms): 1,361 to 2,368 s each on 16 vCPUs (Intel Xeon)."]}